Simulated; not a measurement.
{"formula": "Li2V6O15", "space_group": "C2/m", "property": "magnetic ground state among collinear orders", "method": {"name": "r²SCAN+U (U = 1 eV on V)", "program": "dft", "known_error": "On oxides and halides with a U in our tests, it told rightly whether a magnet has a net moment or is an antiferromagnet in 158 of 184, missed measured ordered moments by 0.3 μB on average, and gave an order to 10 of 11 that really have none. Its competing phases and elements may have used any of our builds. Put on one zero, their energies agreed within 0.13 meV per atom in nine of ten, but about one magnetic run in fifty ended in another state."}, "notes": ["The moments are spins alone, and a site's is that within a sphere whose radius is about 0.4 of its atom's shortest bond.", "A label such as V1 counts that element's sites, in the structure's order.", "The polarisation is averaged over about 0.1 eV.", "A U can give moments to a compound with one d electron that really has none, as it does the metal SrVO₃, and VO₂, whose ions really pair."], "caution": "Some of these results are doubtful; see the notes after them.", "structure": {"cell": {"a": 15.601, "b": 3.577, "c": 10.147, "beta": 113.12}, "sites": [["Li", "4i", 0.0187, 0, 0.3358], ["V", "4i", 0.1204, 0, 0.1117], ["V", "4i", 0.2905, 0, 0.4151], ["V", "4i", 0.3412, 0, 0.1104], ["O", "2a", 0, 0, 0], ["O", "4i", 0.1176, 0, 0.2699], ["O", "4i", 0.1839, 0, 0.9443], ["O", "4i", 0.2409, 0, 0.5706], ["O", "4i", 0.2702, 0, 0.2294], ["O", "4i", 0.365, 0, 0.9318], ["O", "4i", 0.4019, 0, 0.4959], ["O", "4i", 0.4451, 0, 0.2373]], "relaxed_in": "r²SCAN+U (U = 1 eV on V)", "starting_structure": "a calculated one from the Alexandria database"}, "values": {"magnetic_order": "ferromagnetic", "kind_of_order_is_decided_in_this_method": false, "net_moment_μB_per_formula_unit": 2.0, "magnetisation_T": 0.09, "site_moments_μB": {"V1": 0.28, "V2": 0.14, "V3": 0.45, "O1": -0.09, "O2": -0.04, "O5": -0.06, "O8": -0.06}, "spin_polarisation_at_fermi_level_percent": 100, "whole_band_gap_of_the_insulating_spin_eV": 2.76, "list_of_orders": [{"order": "parallel spins", "energy_meV_per_magnetic_atom": 0}, {"order": "spins opposed in none of the V1–V3 pairs at 3.11 Å, none of the V3–V3 pairs at 6.19 Å and all at 7.50 Å", "energy_meV_per_magnetic_atom": 0.6}, {"order": "spins opposed in half of the V1–V3 pairs at 3.11 Å, all of the V3–V3 pairs at 6.19 Å and all at 7.50 Å", "energy_meV_per_magnetic_atom": 3.4}]}, "ground_state": {"method": "r²SCAN+U", "program": "dft", "energy_above_hull_meV_per_atom": 29}, "notes_on_the_results": {"notes": ["By their coarse meshes of k-points, the list's energies can be several meV off.", "Another structure of this formula, one from the Materials Project in space group C2/m too but with its atoms arranged differently, lies 6 meV per atom below the crystal.", "The magnetic order is undecided, since the lowest states are too close to rank with confidence. One of them has opposed spins and no net moment, and the values are for another. The pairs that O bridges at over 140° are V–O–V at 3.55 Å (180°) and 3.58 Å (145 to 146°).", "This is the lowest state found from 16 collinear starts. The list's distances and energies, per magnetic atom, are from rougher runs with fewer k-points, on the structure relaxed from parallel spins. With the full k-points, and relaxed only where that promised a gain, the best other state lies 0.6 meV per magnetic atom higher. The list leaves out further states, from +4.9 up. The atoms that count as magnetic here are 2/3 of the V.", "The electrons with a U may settle in several states, and this is the lowest that a search found in this cell.", "The ground state's Fermi level lies about 1.1 eV above a gap of about 0.9 eV, with 2 electrons between them for every 23 atoms. It is a half-metal, with its gap in the minority spin.", "The crystal comes out as a metal with its U, which suits insulators: a U favours moments, and an order of charges or orbitals that would open a gap can be missed."]}}